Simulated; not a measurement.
{"formula": "Sc6Co2Ni", "space_group": "Immm", "property": "Bader charges", "method": {"name": "r²SCAN, with Bader's analysis of the density", "program": "our DFT code", "known_error": "In our tests on over 100 crystals, our DFT code's and VASP's mean charges of an element differed by 0.01 e in the median, and by about 0.3 e at most, in perchlorates, where our DFT code's match a calculation with all the electrons."}, "notes": ["Sites are numbered by element in the order of the structure's list, and are given only where an element's atoms differ by 0.05 e or more.", "A Bader charge is not an oxidation state: in a salt it's usually smaller, and in an alloy it also counts how the atoms share the space.", "Our own script averages the atoms' charges, and gives any maximum of the density on a bond between two like atoms of a non-metal or metalloid to those atoms.", "Electrons between the atoms, as in an electride, count as an atom's unless the density has a maximum there.", "The remaining notes are on the crystal's structure and ground state.", "r²SCAN puts the magnetic metals Cr, Fe and Co too low in energy beside many of their compounds, so one that has been made can seem unstable, most of all where that element is among its competing phases."], "caution": "The crystal's structure or ground state is in some doubt; see the notes after the results.", "structure": {"cell": {"a": 8.61, "b": 8.758, "c": 8.872}, "sites": [["Sc", "8l", 0, 0.1946, 0.1717], ["Sc", "8m", 0.3105, 0, 0.2537], ["Sc", "8n", 0.3224, 0.2654, 0], ["Co", "4e", 0.16, 0, 0], ["Co", "4i", 0, 0, 0.38], ["Ni", "2b", 0, 0.5, 0.5], ["Ni", "2d", 0.5, 0, 0.5]], "relaxed_in": "r²SCAN", "starting_structure": "a calculated one from the Alexandria database"}, "values": {"mean_charges_e": {"Sc": 1.13, "Co": -2.1, "Ni": -2.56}, "charges_of_unlike_sites_e": {"Sc1": 1.21, "Sc2": 0.96, "Sc3": 1.22, "Ni1": -2.4, "Ni2": -2.72}, "mean_basin_volumes_Å3": {"Sc": 14.5, "Co": 24.4, "Ni": 31.4}}, "ground_state": {"method": "r²SCAN", "program": "our DFT code", "energy_above_hull_meV_per_atom": 59, "magnetic_order": "antiferromagnetic"}, "notes_on_the_results": {"notes": ["The remaining notes are on the crystal's structure and ground state.", "DFT often gives a metal weak moments that the real one lacks, so this one's may not be real."]}, "run_times": {"this_property": ["Our DFT code, r²SCAN single point with Bader charges, with its SCF unconverged (36 atoms, 128 k-points, spin-polarised): 17 min on 16 vCPUs (Intel Xeon).", "Our DFT code, r²SCAN single point with Bader charges (36 atoms, 128 k-points, spin-polarised): 23 min on 32 vCPUs (Intel Xeon).", "Together these used 17 vCPU-hours."]}}